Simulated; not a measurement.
{"formula": "C16H22ORu", "space_group": "P-1", "property": "orbital make-up of the electronic states", "method": {"name": "r²SCAN+rVV10, with Löwdin's projections of the states", "program": "our DFT code", "known_error": "In our tests on 61 crystals, our DFT code and VASP agreed within 0.05 eV on a centre and 1 point on a share nine times in ten, but another choice of orbitals often changes a share by 10 to 60% of itself, and typically moves a centre by 0.1 eV, or by 0.3 for an early metal's d and 0.7 for a metal's p."}, "notes": ["Our DFT code projects the states on free atoms' orbitals, made orthogonal by Löwdin's method, and our own script averages over energy, so counts and shares are approximate.", "A shell's centre is the mean energy of the middle 80% of its filled states, over all its element's atoms, and its marks are the means around their 10% and 90% points. Its count includes its share of the bonds, so a formally empty shell has one too.", "What a shell has below the lowest energy that is counted, as in the 2s bands of N, O and F, is left out, so its count can be short.", "Energies are from the valence-band top, and states are counted down to −12 eV. A shell may have gaps between its marks, so its centre is a mean and needn't be a level. Weight in a distant band can pull a mark far out, and the centre too.", "The shares of the highest filled and the lowest empty state are means over any states that are degenerate with them. Those within 0.3 eV can differ, since a flatter band nearby can outweigh that state.", "The rest of the states lies in shells that aren't named, such as most elements' outer s, or in no orbital, as between the atoms. Most metals' empty p shells aren't projected on, so their neighbours' counts and shares take in part of that weight.", "The remaining notes are on the crystal's structure and ground state.", "In a crystal of molecules, the gap in r²SCAN+rVV10 was typically 35 to 45% narrower than by G₀W₀ in our tests."], "values": {"filled_shells": {"Ru 4d": {"electrons_per_atom": 6.8, "centre_eV": -1.65, "lower_mark_eV": -6.3, "upper_mark_eV": -0.1}, "H 1s": {"electrons_per_atom": 0.7, "centre_eV": -5.54, "lower_mark_eV": -9.4, "upper_mark_eV": -2.5}, "C 2p": {"electrons_per_atom": 2.9, "centre_eV": -5.0, "lower_mark_eV": -8.6, "upper_mark_eV": -1.8}, "O 2p": {"electrons_per_atom": 4.4, "centre_eV": -6.42, "lower_mark_eV": -9.2, "upper_mark_eV": -3.2}}, "shares_within_0.3_eV_of_the_valence_band_top_percent": {"Ru 4d": 59, "C 2p": 28, "H 1s": 6, "O 2p": 1, "the rest": 6}, "shares_within_0.3_eV_of_the_conduction_band_bottom_percent": {"C 2p": 61, "Ru 4d": 11, "O 2p": 8, "H 1s": 7, "the rest": 12}, "shares_of_the_highest_filled_state_percent": {"Ru 4d": 47, "C 2p": 37, "H 1s": 8, "O 2p": 1, "the rest": 7}, "shares_of_the_lowest_empty_state_percent": {"C 2p": 58, "Ru 4d": 13, "H 1s": 9, "O 2p": 7, "the rest": 13}}, "structure": {"cell": {"a": 7.254, "b": 8.39, "c": 11.68, "alpha": 99.8, "beta": 100.08, "gamma": 108.7}, "sites": [["Ru", "2i", 0.1558, 0.1937, 0.2341], ["H", "2i", 0.0281, 0.2262, 0.0013], ["H", "2i", 0.0276, 0.1504, 0.784], ["H", "2i", 0.0672, 0.3672, 0.5069], ["H", "2i", 0.0723, 0.5701, 0.6654], ["H", "2i", 0.0395, 0.1969, 0.5796], ["H", "2i", 0.1113, 0.4519, 0.7717], ["H", "2i", 0.139, 0.6903, 0.1428], ["H", "2i", 0.2056, 0.7813, 0.8737], ["H", "2i", 0.2249, 0.0888, 0.8614], ["H", "2i", 0.2379, 0.7788, 0.6008], ["H", "2i", 0.2346, 0.6919, 0.3683], ["H", "2i", 0.2461, 0.9597, 0.3461], ["H", "2i", 0.2506, 0.5121, 0.005], ["H", "2i", 0.2801, 0.324, 0.5713], ["H", "2i", 0.3519, 1.003, 0.6176], ["H", "2i", 0.3716, 0.917, 0.7446], ["H", "2i", 0.3566, 0.4741, 0.4251], ["H", "2i", 0.3977, 0.7483, 0.2047], ["H", "2i", 0.4114, 0.1706, 0.4407], ["H", "2i", 0.419, 0.4147, 0.8449], ["H", "2i", 0.4342, 0.6145, 0.6938], ["H", "2i", 0.4783, 0.3636, 0.0807], ["C", "2i", 0.0224, 0.5285, 0.742], ["C", "2i", 0.0551, 0.684, 0.8408], ["C", "2i", 0.0901, 0.0494, 0.7893], ["C", "2i", 0.0863, 0.9385, 0.6797], ["C", "2i", 0.0785, 0.3233, 0.0855], ["C", "2i", 0.099, 0.1378, 0.4077], ["C", "2i", 0.123, 0.2642, 0.5219], ["C", "2i", 0.2016, 0.581, 0.2929], ["C", "2i", 0.2522, 0.6422, 0.1824], ["C", "2i", 0.2703, 0.905, 0.6602], ["C", "2i", 0.2568, 0.4871, 0.0943], ["C", "2i", 0.2655, 0.0948, 0.3794], ["C", "2i", 0.2675, 0.0831, 0.1273], ["C", "2i", 0.3217, 0.4698, 0.3299], ["C", "2i", 0.4422, 0.4166, 0.2612], ["C", "2i", 0.454, 0.4637, 0.1429], ["O", "2i", 0.3424, 0.0122, 0.0677]], "relaxed_in": "r²SCAN+rVV10", "starting_structure": "a measured one from the Crystallography Open Database"}, "ground_state": {"method": "r²SCAN+rVV10", "program": "our DFT code", "energy_above_hull_meV_per_atom": 144, "magnetic_order": "none"}, "notes_on_the_results": {"notes": ["The remaining notes are on the crystal's structure and ground state.", "Its volume ends 7% smaller than in the measured structure from which it began. The calculation leaves out thermal and zero-point expansion."]}, "run_times": {"this_property": ["Our DFT code, r²SCAN+rVV10 single point with density of states (80 atoms, 48 k-points, 360-point k-mesh for the density of states): 5.3 min on 16 vCPUs (Intel Xeon)."]}}